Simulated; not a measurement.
{"formula": "Ba2NiP2", "space_group": "C2/m", "property": "electric field gradients and quadrupole couplings", "method": {"name": "r²SCAN+rVV10", "program": "our DFT code", "known_error": "In our tests on 74 crystals, 83 quadrupole couplings of various elements lay typically 10% from the measured ones, and within 25% four times in five, though small ones can be far off."}, "notes": ["The gradients are for atoms at rest. Vzz is the tensor's principal value of largest size. A coupling is the size of eQVzz/h, for the isotope's tabulated quadrupole moment Q (Stone, IAEA, INDC(NDS)-0833, 2021). A site's number counts its element's sites in the structure's order.", "The gradient at Ni is less sure than the known error says. In our repeats of gradients over 0.3 × 10²¹ V/m² that passed our other checks, our DFT code's and VASP's sizes differed by over a quarter at 17 of 48 sites of Ni and 12 of 44 of Ir, against 4% of all others."], "caution": "Some of these results are doubtful; see the notes after them.", "values": {"sites": {"Ba1": {"Vzz_1e21_V_per_m2": -12.8, "asymmetry": 0.08, "Vzz_axis": "at 55° to its shortest bond (to P)", "isotope": "137Ba", "quadrupole_coupling_size_MHz": 73.0, "highest_NQR_line_MHz": 36.5}, "Ba2": {"Vzz_1e21_V_per_m2": -14.1, "asymmetry": 0.49, "Vzz_axis": "at 46° to its shortest bond (to P)", "isotope": "137Ba", "quadrupole_coupling_size_MHz": 80.2, "highest_NQR_line_MHz": 41.7}, "Ni": {"Vzz_1e21_V_per_m2": -3.46, "asymmetry": 0.02, "isotope": "61Ni", "quadrupole_coupling_size_MHz": 13.6, "highest_NQR_line_MHz": 6.78}, "P1": {"Vzz_1e21_V_per_m2": 7.77, "asymmetry": 0.27}, "P2": {"Vzz_1e21_V_per_m2": 2.71, "asymmetry": 0.54}}}, "structure": {"cell": {"a": 11.734, "b": 4.023, "c": 10.999, "beta": 106.26}, "sites": [["Ba", "4i", 0.0897, 0, 0.4033], ["Ba", "4i", 0.3008, 0, 0.8636], ["Ni", "4i", 0.4325, 0, 0.1733], ["P", "4i", 0.0337, 0, 0.9091], ["P", "4i", 0.3595, 0, 0.3403]], "relaxed_in": "r²SCAN+rVV10", "starting_structure": "a guess, made by putting other elements into a known structure and scaling its cell"}, "ground_state": {"method": "r²SCAN+rVV10", "program": "our DFT code", "energy_above_hull_meV_per_atom": 119, "magnetic_order": "none"}, "notes_on_the_results": {"notes": ["At Ni, P1 and P2, a coarser mesh of k-points may change the gradient by up to a quarter, or by 0.04 × 10²¹ V/m² where it is small."]}, "run_times": {"this_property": ["Our DFT code, r²SCAN+rVV10 single point with electric field gradients, 2 runs (10 atoms): 31 s (768 k-points) and 46 s (1,600 k-points) on 16 vCPUs (AMD EPYC)."]}}